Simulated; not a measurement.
{"formula": "Cs2KVI6", "space_group": "C2/m", "property": "relaxed structure and formation energy", "method": {"name": "r²SCAN+U+rVV10 (U = 1 eV on V)", "program": "our DFT code", "known_error": "On oxides and halides with a U in our tests, it missed measured formation enthalpies by 0.03 eV per atom and volumes by 2% on average. Its competing phases and elements may have used any of our builds. Put on one zero, their energies agreed within 0.13 meV per atom in nine of ten, but about one magnetic run in fifty ended in another state."}, "notes": ["A learned potential took the relaxation's first steps, and DFT finished it. No distortion of lower symmetry was looked for, except any that an order of spins or orbitals brings, so the crystal may be unstable against one.", "The values with spin–orbit coupling rest on a further run, with no atom moved and the spins started along c. All the others leave it out. In our tests on six compounds, our DFT code and VASP differed by 0.01 eV per atom on average in the coupling's effect on the formation energy.", "The hull is built from a list of measured and predicted phases of these elements, in the same method. Most of those were relaxed by a learned potential and then loosely by DFT, which in a few left the potential's cell as it was.", "The energies of the metals with a U, and of O₂, F₂ and Cl₂, each have a shift that is fitted to measured formation enthalpies.", "A label such as I1 counts that element's sites, in the structure's order.", "The formation energy is relative to bcc Cs, bcc K, V's fitted energy and solid I₂.", "Our list of phases has no other structure of this formula, so none was compared.", "In our tests on five chlorides and bromides, the gap in r²SCAN with a U was up to 1.5 eV too narrow.", "With spin–orbit coupling a gap in r²SCAN+U+rVV10 is usually too narrow, so it needn't be nearer the real one than the gap without.", "r²SCAN+U+rVV10 can choose the wrong magnetic order, or give one to a crystal that really has none.", "With a U, an order of the d orbitals can distort a crystal far more than it really does."], "caution": "Some of these results are doubtful; see the notes after them.", "structure": {"cell": {"a": 14.52, "b": 8.322, "c": 8.79, "beta": 124.53}, "sites": [["Cs", "4i", 0.2464, 0, 0.7476], ["K", "2a", 0, 0, 0], ["V", "2d", 0, 0.5, 0.5], ["I", "4i", 0.2742, 0, 0.2111], ["I", "8j", 0.0376, 0.2641, 0.3168]], "relaxed_in": "r²SCAN+U+rVV10 (U = 1 eV on V)", "before_relaxation": {"source": "a calculated one from the Alexandria database", "space_group": "Fm-3m", "cell": {"a": 12.338}, "sites": [["Cs", "8c", 0.25, 0.25, 0.25], ["K", "4a", 0, 0, 0], ["V", "4b", 0.5, 0.5, 0.5], ["I", "24e", 0.2745, 0, 0]]}}, "values": {"formation_energy_eV_per_atom": -1.274, "energy_above_hull_meV_per_atom": 41, "band_gap_eV": 1.05, "gap_is_direct": true, "least_direct_gap_eV": 1.05, "density_g_per_cm3": 4.24, "volume_Å3_per_atom": 43.75, "magnetic_order": "ferromagnetic", "kind_of_order_is_decided_in_this_method": false, "net_moment_μB_per_formula_unit": 2.0, "formation_energy_with_spin_orbit_eV_per_atom": -1.261, "band_gap_with_spin_orbit_eV": 0.93, "dimensions_of_bonding": 3, "is_polar": false, "nearest_neighbours_Å": {"V–I": 2.78, "K–I": 3.3, "Cs–I": 3.86}, "neighbours": {"Cs": "9 I at 3.86 to 4.42 Å [2 more I at 4.77 Å]", "K": "6 I (2 at 3.30 and 4 at 3.34 Å) [KI₆ octahedron, angles 82 to 98°]", "V": "6 I at 2.78 Å [VI₆ octahedron]", "I1": "1 V at 2.78 Å, 1 K at 3.30 Å and 3 Cs (1 at 3.86 and 2 at 4.20 Å)", "I2": "1 V at 2.78 Å, 1 K at 3.34 Å and 3 Cs (1 at 3.92, 1 at 4.00 and 1 at 4.42 Å)"}, "lowest_mixture_of_other_formulas": [{"formula": "Cs3V2I9", "space_group": "P6_3/mmc", "share_of_atoms": 0.7, "formation_energy_eV_per_atom": -1.138, "structure_is_by_analogy": true}, {"formula": "KI", "space_group": "Fm-3m", "share_of_atoms": 0.2, "formation_energy_eV_per_atom": -1.693, "structure_is_from": "the Materials Project"}, {"formula": "CsI", "space_group": "Pm-3m", "share_of_atoms": 0.1, "formation_energy_eV_per_atom": -1.802, "structure_is_from": "the Materials Project"}], "energy_above_that_mixture_meV_per_atom": 41}, "notes_on_the_results": {"notes": ["Another state ties with parallel spins, which are shown by convention.", "The crystal's relaxation moved far from the starting structure.", "The crystal's relaxation began in space group Fm-3m with 10 atoms in the primitive cell, and didn't keep that symmetry.", "The magnetic order is undecided, since the lowest states are too close to rank with confidence. The spins lie 8.3 Å or more apart and hardly couple, so they would be paramagnetic at all but the lowest temperatures.", "Occupations of the d shells' natural orbitals, out of 1 for each spin, with U = 1 eV on V: V, majority 1.00, 0.99, 0.36, 0.35, 0.14 and minority 0.24 × 2, 0.08, 0.05 × 2.", "The electrons with a U may settle in several states, and this is the lowest that a search found in this cell. The orbitals with a U have less symmetry than the starting structure, and the atoms were free to follow.", "The band gap is direct, at Γ. Both edges of the gap belong to the majority spin. The valence bands are as high at the zone-boundary point k = (1, 0, 0), to within 0.01 eV. Here k is in the reciprocal axes of the conventional cell."]}, "run_times": {"relaxation_and_ground_state": ["The learned potential PET-OMat, first guess at the structure, which DFT may not use (10 atoms): 7 s on 4 vCPUs (Intel Xeon).", "Our DFT code, r²SCAN+U+rVV10 single point, 2 runs (10 atoms, 3×3×3 k-mesh, spin-polarised): 48 to 50 s each on 4 vCPUs (Intel Xeon).", "Our DFT code, r²SCAN+U+rVV10 search for the lowest filling of the orbitals, 3 runs (10 atoms, spin-polarised, light settings): from 43 s (9 k-points) to 3.8 min (2×2×2 k-mesh) on 4 vCPUs (Intel Xeon), summing to 5.4 min.", "Our DFT code, r²SCAN+U+rVV10 single point, 14 runs (10 atoms): from 9 s (3×3×3 k-mesh, light settings) to 34 s (3×3×3 k-mesh, spin-polarised) on 4 vCPUs (Intel Xeon), summing to 4.4 min.", "Our DFT code, r²SCAN+U+rVV10 single point, 4 runs (20 atoms, spin-polarised, light settings): from 6 s (15 k-points) to 8 s (16 k-points) on 16 vCPUs (AMD EPYC), summing to 28 s.", "Our DFT code, r²SCAN+U+rVV10 relaxation, 6 runs (spin-polarised): from 10 s (10 atoms, 108 k-points, 2 steps) to 61 s (10 atoms, 50 k-points, 9 steps) on 16 vCPUs, summing to 2.7 min.", "Our DFT code, r²SCAN+U+rVV10 single point with band energies, 3 runs (10 atoms, spin-polarised): from 14 s (16 k-points, bands at 12 k-points) to 29 s (120 k-points, bands at 21 k-points) on 16 vCPUs, summing to 61 s.", "Our DFT code, r²SCAN+U+rVV10+SOC single point with band energies, 2 runs (10 atoms, 16 k-points): 13 s (bands at 12 k-points) and 48 s (with a search for the band edges over many further k-points) on 16 vCPUs.", "Together these used 2.2 vCPU-hours."]}}